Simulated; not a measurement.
{"formula": "Ca4Al3CrSiBO14", "space_group": "P1", "property": "relaxed structure and formation energy", "method": {"name": "r²SCAN+U (U = 1 eV on Cr)", "program": "dft", "known_error": "On oxides and halides with a U in our tests, it missed measured formation enthalpies by 0.03 eV per atom and volumes by 1% on average. Its competing phases and elements may have used any of our builds. Put on one zero, their energies agreed within 0.13 meV per atom in nine of ten, but about one magnetic run in fifty ended in another state."}, "notes": ["A learned potential took the relaxation's first steps, and DFT finished it. No distortion of lower symmetry was looked for, except any that an order of spins or orbitals brings, so the crystal may be unstable against one.", "The hull is built from a list of measured and predicted phases of these elements, in the same method. Most of those were relaxed by a learned potential and then loosely by DFT, which in a few left the potential's cell as it was.", "The energies of the metals with a U, and of O₂, F₂ and Cl₂, each have a shift that is fitted to measured formation enthalpies.", "A label such as Ca1 counts that element's sites, in the structure's order.", "In our tests on oxides, the gap in r²SCAN with a U missed measured ones by 0.5 eV on average, and was about as often too wide as too narrow.", "r²SCAN+U can choose the wrong magnetic order, or give one to a crystal that really has none."], "caution": "Some of these results are doubtful; see the notes after them.", "structure": {"cell": {"a": 4.993, "b": 7.606, "c": 7.633, "alpha": 89.37, "beta": 88.82, "gamma": 90.07}, "sites": [["Ca", "1a", 0, 0, 0], ["Ca", "1a", -0.001, 0.823, 0.5316], ["Ca", "1a", 0.0293, 0.5119, 0.8642], ["Ca", "1a", 0.9873, 0.3229, 0.3255], ["Al", "1a", 0.4678, 0.2997, 0.0371], ["Al", "1a", 0.5032, 0.1399, 0.683], ["Al", "1a", 0.509, 0.6645, 0.1741], ["Cr", "1a", 0.5453, 0.5169, 0.5474], ["Si", "1a", 0.4488, 0.0108, 0.3258], ["B", "1a", 0.5637, 0.8014, 0.8301], ["O", "1a", 0.2056, 0.5199, 0.5446], ["O", "1a", 0.2804, 0.8043, 0.8314], ["O", "1a", 0.3072, 0.492, 0.1086], ["O", "1a", 0.3021, 0.0642, 0.512], ["O", "1a", 0.3105, 0.2431, 0.8431], ["O", "1a", 0.308, 0.8237, 0.2784], ["O", "1a", 0.3219, 0.1471, 0.1849], ["O", "1a", 0.6854, 0.6574, 0.7069], ["O", "1a", 0.6962, 0.7568, 0.9997], ["O", "1a", 0.7013, 0.9667, 0.7616], ["O", "1a", 0.7008, 0.3077, 0.5795], ["O", "1a", 0.716, 0.5866, 0.3465], ["O", "1a", 0.7687, 0.0105, 0.3266], ["O", "1a", 0.8097, 0.2994, 0.0411]], "relaxed_in": "r²SCAN+U (U = 1 eV on Cr)", "before_relaxation": {"source": "a calculated one from the Materials Project", "space_group": "P1", "cell": {"a": 5.059, "b": 7.69, "c": 7.718, "alpha": 89.38, "beta": 88.98, "gamma": 89.8}, "sites": [["Ca", "1a", 0, 0, 0], ["Ca", "1a", 0.0068, 0.8289, 0.5384], ["Ca", "1a", 0.0235, 0.5072, 0.8628], ["Ca", "1a", 0.9835, 0.3226, 0.3262], ["Al", "1a", 0.4657, 0.3006, 0.0382], ["Al", "1a", 0.5046, 0.143, 0.685], ["Al", "1a", 0.5058, 0.665, 0.1722], ["Cr", "1a", 0.5453, 0.5205, 0.5471], ["Si", "1a", 0.4523, 0.0127, 0.3274], ["B", "1a", 0.5633, 0.8046, 0.8298], ["O", "1a", 0.2038, 0.5222, 0.5461], ["O", "1a", 0.2818, 0.809, 0.8294], ["O", "1a", 0.3034, 0.4942, 0.1052], ["O", "1a", 0.3059, 0.0679, 0.5129], ["O", "1a", 0.3085, 0.2432, 0.8447], ["O", "1a", 0.3131, 0.8253, 0.2814], ["O", "1a", 0.3221, 0.149, 0.1871], ["O", "1a", 0.6878, 0.6639, 0.7053], ["O", "1a", 0.6929, 0.7582, 0.9995], ["O", "1a", 0.7025, 0.9699, 0.7642], ["O", "1a", 0.704, 0.3107, 0.5861], ["O", "1a", 0.7118, 0.5808, 0.3418], ["O", "1a", 0.7711, 0.0128, 0.3298], ["O", "1a", 0.8068, 0.2991, 0.0413]]}}, "values": {"formation_energy_eV_per_atom": -3.176, "energy_above_hull_meV_per_atom": 42, "band_gap_eV": 2.29, "gap_is_direct": false, "least_direct_gap_eV": 2.3, "density_g_per_cm3": 3.19, "volume_Å3_per_atom": 12.07, "magnetic_order": "ferromagnetic", "kind_of_order_is_decided_in_this_method": false, "net_moment_μB_per_formula_unit": 2.0, "dimensions_of_bonding": 3, "is_polar": true, "nearest_neighbours_Å": {"B–O": 1.41, "Si–O": 1.6, "Cr–O": 1.7, "Al–O": 1.71, "Ca–O": 2.35}, "neighbours": {"Ca1": "8 O at 2.39 to 2.96 Å", "Ca2 and Ca4": "8 O at 2.37 to 2.90 Å", "Ca3": "8 O (7 at 2.35 to 2.70 and 1 at 3.17 Å) and 1 Al at 3.04 Å [1 more O at 3.63 Å]", "Al1, Al2 and Al3": "4 O at 1.71 to 1.79 Å [AlO₄ tetrahedron, angles 100 to 119°]", "Cr": "4 O at 1.70 to 1.81 Å [CrO₄ tetrahedron, angles 100 to 117°]", "Si": "4 O at 1.60 to 1.64 Å [SiO₄ tetrahedron, angles 103 to 116°]", "B": "4 O at 1.41 to 1.57 Å", "O1": "1 Cr at 1.70 Å and 3 Ca (1 at 2.52, 1 at 2.53 and 1 at 2.58 Å)", "O2": "1 B at 1.41 Å and 3 Ca (1 at 2.41, 1 at 2.56 and 1 at 2.71 Å)", "O3 and O5": "2 Al at 1.73 to 1.76 Å (117° apart) and 2 Ca at 2.35 to 2.67 Å", "O4 and O6": "1 Si at 1.63 to 1.64 Å, 1 Al at 1.76 Å (Si–O–Al 117 to 118°) and 2 Ca (1 at 2.38 to 2.45 and 1 at 2.90 to 2.96 Å)", "O7": "1 Si at 1.62 Å, 1 Al at 1.76 Å (Si–O–Al 132°) and 2 Ca at 2.39 and 2.44 Å", "O8": "1 B at 1.57 Å, 1 Cr at 1.78 Å (B–O–Cr 133°) and 2 Ca at 2.38 and 2.39 Å", "O9": "1 B at 1.50 Å, 1 Al at 1.75 Å (B–O–Al 120°) and 2 Ca at 2.39 and 2.70 Å", "O10": "1 B at 1.52 Å, 1 Al at 1.76 Å (B–O–Al 119°) and 2 Ca at 2.39 and 2.53 Å", "O11": "1 Al at 1.78 Å, 1 Cr at 1.79 Å (Al–O–Cr 117°) and 2 Ca at 2.39 and 3.17 Å", "O12": "1 Al at 1.79 Å, 1 Cr at 1.81 Å (Al–O–Cr 116°) and 2 Ca at 2.43 and 2.71 Å", "O13": "1 Si at 1.60 Å and 3 Ca (1 at 2.42, 1 at 2.61 and 1 at 2.73 Å)", "O14": "1 Al at 1.71 Å and 3 Ca (1 at 2.35, 1 at 2.37 and 1 at 2.49 Å)"}, "shortest_distances_of_other_pairs_Å": {"Al–Si": 2.9, "Ca–B": 2.98, "Al–Al": 2.98, "Al–Cr": 3.04, "Ca–Si": 3.06, "Ca–Cr": 3.13, "Ca–Ca": 3.46}, "lowest_mixture_of_other_formulas": [{"formula": "Ca2Al2SiO7", "space_group": "P2_1", "share_of_atoms": 0.417, "formation_energy_eV_per_atom": -3.408, "structure_is_from": "the Materials Project"}, {"formula": "Ca3(BO3)2", "space_group": "R-3c", "share_of_atoms": 0.229, "formation_energy_eV_per_atom": -3.227, "structure_is_from": "the Materials Project"}, {"formula": "Al2O3", "space_group": "R-3c", "share_of_atoms": 0.127, "formation_energy_eV_per_atom": -3.397, "structure_is_from": "the Materials Project"}, {"formula": "CaCr2O4", "space_group": "Pnma", "share_of_atoms": 0.097, "formation_energy_eV_per_atom": -2.708, "structure_is_from": "the Materials Project"}, {"formula": "CaCrO4", "space_group": "I4_1/amd", "share_of_atoms": 0.083, "formation_energy_eV_per_atom": -2.456, "structure_is_from": "the Materials Project"}, {"formula": "Ca3Al2Si3O12", "space_group": "Ia-3d", "share_of_atoms": 0.046, "formation_energy_eV_per_atom": -3.401, "structure_is_from": "the Materials Project"}], "energy_above_that_mixture_meV_per_atom": 42}, "notes_on_the_results": {"notes": ["Another state ties with parallel spins, which are shown by convention.", "The lowest orders that were compared lie within 1 meV per magnetic atom of each other, so in this method the crystal would order only below about 10 K, if at all, unless other pairs of spins couple more strongly.", "Through its 8 O, each Ca shares a face with 1 Ca, edges with 4 Ca, 0 to 1 Al, 0 to 1 Cr, 0 to 1 Si and 0 to 1 B, and corners with 4 to 5 Al, 0 to 1 Cr, 0 to 1 Si and 0 to 1 B. Through its 4 O, Al1 shares edges with 3 Ca, and corners with 3 Ca, 2 Al (Al–O–Al 117°) and 1 Si. Through their 4 O, Al2 and Al3 each share corners with 8 Ca, 1 Al (Al–O–Al 117°), 1 Cr, 1 Si and 1 B. Through its 4 O, Cr shares edges with 3 Ca, and corners with 3 Ca, 2 Al and 1 B. Through its 4 O, Si shares edges with 3 Ca, and corners with 3 Ca and 3 Al. Through its 4 O, B shares edges with 3 Ca, and corners with 3 Ca, 2 Al and 1 Cr.", "The formation energy is relative to fcc Ca, fcc Al, Cr's fitted energy, diamond Si, α-rhombohedral B and O₂'s fitted energy.", "No other structure of this formula was found to lie lower.", "The magnetic order is undecided, since the lowest states are too close to rank with confidence.", "The gap depends on the order: in r²SCAN+U and on the same k-points, another state, with opposed spins and no net moment, has a gap that is 0.16 eV wider.", "Occupations of the d shells' natural orbitals, out of 1 for each spin, with U = 1 eV on Cr: Cr, majority 0.98 × 2, 0.39, 0.35, 0.34 and minority 0.31, 0.29 × 2, 0.19, 0.18.", "The electrons with a U may settle in several states, and this is the lowest that a search found in this cell.", "The band gap is indirect, from the zone-boundary point k = (0, 0.5, 0.5) to Γ. Both edges of the gap belong to the majority spin. The least direct gap within one spin lies at Γ. Here k is in the reciprocal axes of the conventional cell."]}, "run_times": {"relaxation_and_ground_state": ["The learned potential PET-OMat, first guess at the structure, which DFT may not use (24 atoms): 21 s on 4 vCPUs (AMD EPYC).", "r²SCAN+U single point, 17 runs (spin-polarised): from 13 s (24 atoms, 40 k-points, light settings) to 87 s (48 atoms, 64 k-points) on 16 vCPUs (AMD EPYC), summing to 7.9 min.", "r²SCAN+U single point, 3 runs (24 atoms, light settings): from 24 s (16 k-points, spin-polarised) to 33 s (36 k-points) on 4 vCPUs (AMD EPYC), summing to 86 s.", "r²SCAN+U search for the lowest filling of the orbitals, 2 runs (24 atoms, 8 k-points, spin-polarised, light settings): 22 to 28 s each on 4 vCPUs (AMD EPYC).", "r²SCAN+U relaxation (24 atoms, 36 k-points, spin-polarised, 6 steps): 34 s on 16 vCPUs (AMD EPYC).", "r²SCAN+U single point with band energies, 2 runs (24 atoms, 128 k-points, spin-polarised): 61 s (bands at 37 k-points) and 98 s (bands at 124 k-points) on 16 vCPUs (AMD EPYC).", "Together these used 3.1 vCPU-hours."]}}